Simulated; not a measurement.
{"formula": "Ga4GeSb2Te", "space_group": "I-42m", "property": "large polarons", "method": {"name": "r²SCAN+rVV10, by Fröhlich's model and Feynman's solution of it, from the band masses, the Born charges and the vibrations at Γ, with the response to a field in r²SCAN", "program": "dft", "known_error": "In our tests on six simple semiconductors and halides, the electrons' coupling lay within 20% of the value that follows from measurements in five (listed by Devreese, arXiv:cond-mat/0004497) and was half of it in CuCl (whose measured phonon we took from memory), and holes, edges of d or f bands and compounds of Pb, Bi or Po weren't tested."}, "notes": ["Spin–orbit coupling is left out. Where an edge is made of the levels of Sb or Te, other than s levels, it can change that carrier's mass severalfold, and the other values change with the mass.", "Masses are in electron masses, at the polar phonons' energy from each band edge, and α is the Fröhlich coupling. The model leaves out short-range forces, which can trap a carrier whatever its α.", "Here k is in the reciprocal vectors of the cell that is given.", "The remaining notes are on the crystal's structure and ground state.", "The ground state's two gaps alone don't show whether spin–orbit coupling has inverted the bands.", "Without spin–orbit coupling, a narrow gap in r²SCAN+rVV10 of a compound of Sb, Te, Hg or Tl can be too wide as well as too narrow.", "With spin–orbit coupling a gap in r²SCAN+rVV10 is usually too narrow, unless the bands are inverted, so it needn't be nearer the real one than the gap without."], "caution": "Some of these results are doubtful; see the notes after them.", "values": {"electron_frohlich_coupling": null, "electron_polaron_binding_meV": null, "electron_polaron_mass_m_e": null, "hole_frohlich_coupling": 0.094, "hole_polaron_binding_meV": 2.3, "hole_polaron_mass_m_e": 0.26, "mean_longitudinal_polar_phonon_meV": 24}, "structure": {"cell": {"a": 6.023, "c": 12.047}, "sites": [["Ga", "8i", 0.228, 0.228, 0.1222], ["Ge", "2a", 0, 0, 0], ["Sb", "4d", 0, 0.5, 0.25], ["Te", "2b", 0, 0, 0.5]], "relaxed_in": "r²SCAN+rVV10", "starting_structure": "a calculated one, made by putting other elements into a structure from the Materials Project or the Crystallography Open Database and relaxing it with the learned potential PET-OMat"}, "ground_state": {"method": "r²SCAN+rVV10", "program": "dft", "energy_above_hull_meV_per_atom": 5, "magnetic_order": "none"}, "notes_on_the_results": {"notes": ["ε∞ is 14.53 and ε₀ is 16.4, and 1/ε∞ − 1/ε₀, as a mean over directions, is 0.00794. The longitudinal polar modes that screen most lie between 17 and 33 meV.", "Electrons, at Γ: the conductivity mass is 0.040, and α uses ⟨√m⟩² = 0.038. Summed over the polar modes, α is 0.04, and with a mean phonon of 24 meV the length √(ħ/2mω) is 64.5 Å. The polaron is bound by 0.90 meV, and its mass is 0.040. None of these numbers for the electrons counts as a value, since in r²SCAN+rVV10 another valley at the zone-boundary point k = (0.5, 0.5, 0), or a flat stretch of the band, lies within 0.05 eV of their edge, and the model leaves that out.", "Holes, at Γ: the conductivity mass is 0.25, and α uses ⟨√m⟩² = 0.24, over 2 bands. Summed over the polar modes, α is 0.09, and with a mean phonon of 24 meV the length √(ħ/2mω) is 25.6 Å. The polaron is bound by 2.3 meV, and its mass is 0.26. With the band's anisotropy, the coupling adds to the polaron's mass, to first order, as α = 0.12 would in a round band. By direction and band, the masses run from about 0.031 to 2.3 or more, so one mass stands for them only roughly.", "Each band within 0.12 eV of an edge is calculated out to 0.4 Å⁻¹ from it, and interpolated smoothly between the calculated directions. The conductivity mass is from the carriers' mean squared speed in those bands, by Boltzmann's weights. Their kT is set to two fifths of the phonons' energy, so that a parabolic band's current would be carried at that energy.", "For the coupling and the range of masses, a band is taken as a parabola in each direction, which understates α and the polaron's mass where it flattens further out. Where it doesn't reach the phonons' energy, the parabola is fitted where it comes nearest to that, and is rough. In the coupling, a split-off band counts by its Boltzmann factor at 300 K, or is left out if it's over 0.04 eV away and flat in some direction. A polaron's mass is the conductivity mass times the factor that Feynman's whole solution gives for the ellipsoid that best fits its band.", "With so narrow a calculated gap, ε∞ and a light band's mass can be far off, and the polarons' values with them.", "Spin–orbit coupling may invert the bands, and these values, which leave it out, could then be far off."]}, "run_times": {"this_property": ["r²SCAN+rVV10 finite-difference Γ-point phonons with their ground state (8 atoms, 200 k-points): 3.8 min on 16 vCPUs (AMD EPYC).", "r²SCAN DFPT permittivity and Born charges with their ground state (8 atoms, 200 k-points, 4,320-point k-mesh for the field's response in a reduced basis): 49 min on 32 vCPUs (Intel Xeon).", "r²SCAN+rVV10 single point with band energies, 4 runs (8 atoms, 5×5×5 k-mesh): from 21 s (bands at 4 k-points) to 52 s (bands at 169 k-points) on 4 vCPUs, summing to 2.1 min.", "Together these used 27 vCPU-hours."]}}